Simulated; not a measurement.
{"formula": "La4Ti3O12", "space_group": "R-3", "property": "lattice thermal conductivity", "of": {"temperature_K": 300}, "method": {"name": "the phonons' Boltzmann equation with three-phonon, four-phonon and isotope scattering, and wave-like tunnelling between branches, on forces from r²SCAN", "program": "The DFT code, phono3py 4.13 and FourPhonon 1.3, with our own scripts for the force constants", "known_error": "In our test of r²SCAN near 300 K on 44 crystals that are bonded in three dimensions, it lay typically 13% above single crystals' measured values and 50% above polycrystals', and one in ten was off by a factor of 2."}, "notes": ["The conductivity is a mean over directions, for the perfect lattice as it is at 0 K, whether or not that survives to this temperature.", "The force constants were fitted to the forces in 74 randomly displaced supercells, with Born charges found by perturbation theory with r²SCAN.", "The strongest bonds set the cubic forces' share, which says little of a loosely held atom.", "The carriers' medians are weighted by the heat that each mode carries, and that of the free path needn't be the product of the other two. These medians follow whichever modes still carry the heat, so more scattering can raise them.", "Branches are counted from the lowest at each wavevector.", "The phonons' mesh has 441 wavevectors, and a listed mode's share of the heat is that of all its equivalent wavevectors together. The modes nearest Γ also stand for the longer waves that the mesh misses, so their shares, and those of the lowest frequencies, depend on the mesh.", "Tunnelling between branches is in the conductivity, and is left out of the shares of the heat and of the medians. Tunnelling isn't calculated again for any figure in grains, with one isotope or without four-phonon scattering.", "The grains' walls are taken to scatter every phonon.", "Wavevectors q are in the reciprocal axes of the conventional cell.", "The remaining notes are on the crystal's structure and ground state.", "In a wide-gap oxide of Ti, V, Nb, Ta, Mo or W, the gap in r²SCAN is typically 0 to 15% below the measured edge of absorption, by our tests."], "structure": {"cell": {"a": 5.562, "c": 26.213}, "sites": [["La", "6c", 0, 0, 0.134], ["La", "6c", 0, 0, 0.2877], ["Ti", "3a", 0, 0, 0], ["Ti", "6c", 0, 0, 0.4245], ["O", "18f", -0.0011, 0.4408, 0.2921], ["O", "18f", 0.0056, 0.5697, 0.8778]], "relaxed_in": "r²SCAN", "starting_structure": "a measured one from the Crystallography Open Database"}, "values": {"conductivity_W_per_m_K": 2.8, "conductivity_by_axis_W_per_m_K": {"a": 2.9, "b": 2.9, "c": 2.6}, "isotopically_pure_conductivity_W_per_m_K": 2.8, "conductivity_in_100_nm_grains_W_per_m_K": 2.3, "lattice_thermal_diffusivity_mm2_per_s": 1.0, "isochoric_heat_capacity_MJ_per_m3_K": 2.68, "heat_carriers": {"median_free_path_nm": 24, "median_speed_km_per_s": 3.0, "median_lifetime_ps": 6.2, "percent_of_heat_capacity_that_carries_half_the_heat": 0.44}, "frequency_below_which_heat_is_carried_cm-1": {"50%": 65, "90%": 285}, "percent_of_heat_by_frequency_cm-1": {"0 to 50": 33, "50 to 100": 41, "100 to 150": 8, "150 to 200": 3, "200 to 250": 3, "250 to 300": 4, "300 to 350": 3, "350 to 400": 2, "over 400": 4}, "percent_of_heat_by_branch": {"1": 16, "2": 26, "3": 27, "4": 3, "5": 1, "6": 1, "7 to 57": 26}, "modes_that_carry_the_most_heat": [{"branch": 3, "at": "q = (1/7, 0, 0)", "equivalent_wavevectors": 6, "frequency_cm-1": 65, "speed_km_per_s": 5.5, "lifetime_ps": 9.8, "percent_of_heat": 7.4}, {"branch": 2, "at": "q = (1/7, 0, 0)", "equivalent_wavevectors": 6, "frequency_cm-1": 36, "speed_km_per_s": 3.4, "lifetime_ps": 18, "percent_of_heat": 5.4}, {"branch": 3, "at": "q = (1/7, 0, 1/3)", "equivalent_wavevectors": 6, "frequency_cm-1": 71, "speed_km_per_s": 5.4, "lifetime_ps": 8.1, "percent_of_heat": 4.8}, {"branch": 2, "at": "q = (0, 1/7, 1/3)", "equivalent_wavevectors": 6, "frequency_cm-1": 42, "speed_km_per_s": 3.6, "lifetime_ps": 18, "percent_of_heat": 4.8}, {"branch": 3, "at": "q = (0, 0, 1/3)", "equivalent_wavevectors": 2, "frequency_cm-1": 27, "speed_km_per_s": 6.2, "lifetime_ps": 43, "percent_of_heat": 4.7}, {"branch": 3, "at": "q = (0, 1/7, 1/3)", "equivalent_wavevectors": 6, "frequency_cm-1": 66, "speed_km_per_s": 5.1, "lifetime_ps": 6.2, "percent_of_heat": 3.4}, {"branch": 1, "at": "q = (1/7, 0, 0)", "equivalent_wavevectors": 6, "frequency_cm-1": 32, "speed_km_per_s": 3.3, "lifetime_ps": 11, "percent_of_heat": 2.9}, {"branch": 2, "at": "q = (1/7, 0, 1/3)", "equivalent_wavevectors": 6, "frequency_cm-1": 36, "speed_km_per_s": 3.1, "lifetime_ps": 14, "percent_of_heat": 2.7}], "heat_capacity_weighted_anharmonic_linewidth_percent_of_frequency": 3.3, "cubic_forces_at_classical_thermal_displacements_percent_of_harmonic": 13, "four_phonon_percent_of_heat_carrying_phonons_scattering": 12, "tunnelling_percent_of_conductivity": 23}, "ground_state": {"method": "r²SCAN", "program": "dft", "energy_above_hull_meV_per_atom": 9, "magnetic_order": "none"}, "notes_on_the_results": {"notes": ["The conductivity would be 12% higher without four-phonon scattering, and unchanged in the relaxation-time approximation.", "Our own correction for the longest sound waves, which phono3py's mesh samples poorly, gives 11% of the conductivity.", "A separate calculation of its harmonic spectrum, by frozen waves, found no imaginary mode at its own wavevectors."]}, "run_times": {"this_property": ["Drawing of randomly displaced supercells: 2 s on 4 vCPUs (Intel Xeon).", "r²SCAN single point, 70 runs: from 8 s (57 atoms, 2×2×2 k-mesh) to 52 s (95 atoms, 6 k-points) on 16 vCPUs, summing to 25 min.", "r²SCAN single point, 8 runs: from 20 s (57 atoms, 6 k-points) to 23 s (76 atoms, 3 k-points) on 4 vCPUs (AMD EPYC), summing to 2.8 min.", "r²SCAN DFPT permittivity and Born charges with their ground state (19 atoms, 49 k-points, 64-point k-mesh for the field's response in a reduced basis): 3.2 min on 16 vCPUs (Intel Xeon).", "phono3py and FourPhonon, phonon Boltzmann transport with three-phonon scattering and randomly sampled four-phonon processes, after a fit of force constants to given forces (19 atoms, 441 three-phonon q-points): 8.6 min on 16 vCPUs (AMD EPYC).", "Together these used 10 vCPU-hours."]}}